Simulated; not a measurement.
{"formula": "BaCuHg2F8", "space_group": "P-1", "property": "band gap", "method": {"name": "HSE06, without phonons or spin–orbit coupling, but for the values that name the coupling", "program": "dft", "known_error": "In our tests on 44 magnetic insulators of 3d metals, HSE06 missed the measured gap, mostly an edge of absorption, by 0.7 eV on average, and was usually too wide."}, "notes": ["Whether the gap is direct is judged in the zone of the magnetic cell, which is twice as large as the crystal's primitive cell and folds its bands.", "Excitations within a partly filled d shell can absorb light far below this gap.", "That is with the moments along c, and is only an estimate, since a magnet's band edges may be other states in the two methods.", "The remaining notes are on the crystal's structure and ground state.", "r²SCAN can choose the wrong magnetic order, or give one to a crystal that really has none."], "values": {"band_gap_eV": 3.74, "gap_type": "indirect", "least_direct_gap_eV": 3.79, "band_gap_with_spin_orbit_eV": 3.71, "sizes_of_the_largest_moments_within_atomic_spheres_μB": {"Cu": 0.8}}, "structure": {"cell": {"a": 4.305, "b": 5.498, "c": 7.809, "alpha": 90, "beta": 84.56, "gamma": 87.07}, "sites": [["Ba", "1a", 0, 0, 0], ["Cu", "1b", 0, 0, 0.5], ["Hg", "2i", 0.445, 0.497, 0.2631], ["F", "2i", 0.0685, 0.357, 0.7581], ["F", "2i", 0.1879, 0.1279, 0.2982], ["F", "2i", 0.3274, 0.7486, 0.5051], ["F", "2i", 0.4966, 0.2662, 0.0047]], "relaxed_in": "r²SCAN", "starting_structure": "a calculated one from the Alexandria database"}, "ground_state": {"method": "r²SCAN", "program": "dft", "energy_above_hull_meV_per_atom": 60, "band_gap_eV": 1.93, "band_gap_with_spin_orbit_eV": 1.9, "magnetic_order": "antiferromagnetic"}, "notes_on_the_results": {"notes": ["The gap with spin–orbit coupling is HSE06's, less the 0.03 eV that the coupling takes from the gap in r²SCAN on this structure."]}, "run_times": {"this_property": ["HSE06 single point with band energies (24 atoms, 20 k-points, bands at 5 k-points, spin-polarised): 69 s on 16 vCPUs (Intel Xeon)."]}}